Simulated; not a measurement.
{"formula": "Sc3O3Se", "space_group": "R-3", "property": "electric field gradients and quadrupole couplings", "method": {"name": "r²SCAN", "program": "dft", "known_error": "In our tests on 74 crystals, 83 quadrupole couplings of various elements lay typically 10% from the measured ones, and within 25% four times in five, though small ones can be far off."}, "notes": ["The gradients are for atoms at rest. Vzz is the tensor's principal value of largest size. A coupling is the size of eQVzz/h, for the isotope's tabulated quadrupole moment Q (Stone, IAEA, INDC(NDS)-0833, 2021)."], "caution": "The crystal's structure or ground state is in some doubt; see the notes after the results.", "structure": {"cell": {"a": 6.119, "c": 19.304}, "sites": [["Sc", "18f", -0.0007, 0.3322, 0.2353], ["O", "18f", 0.0025, 0.3284, 0.1236], ["Se", "6c", 0, 0, 0.3331]], "relaxed_in": "r²SCAN", "starting_structure": "a calculated one from the Alexandria database"}, "values": {"sites": {"Sc": {"Vzz_1e21_V_per_m2": 1.8, "asymmetry": 0.54, "Vzz_axis": "at 88° to its shortest bond (to O)", "isotope": "45Sc", "quadrupole_coupling_size_MHz": 9.6, "highest_NQR_line_MHz": 2.0}, "O": {"Vzz_1e21_V_per_m2": -1.77, "asymmetry": 0.48, "isotope": "17O", "quadrupole_coupling_size_MHz": 1.09, "highest_NQR_line_MHz": 0.315}, "Se": {"Vzz_1e21_V_per_m2": 4.47, "asymmetry": 0.0}}}, "ground_state": {"method": "r²SCAN", "program": "dft", "energy_above_hull_meV_per_atom": 103, "magnetic_order": "none"}, "notes_on_the_results": {"notes": ["The remaining notes are on the crystal's structure and ground state.", "In r²SCAN, a gap as narrow as this crystal's is often half the real one, or less."]}, "run_times": {"this_property": ["r²SCAN single point with electric field gradients (14 atoms, 200 k-points): 10 s on 4 vCPUs (Intel Xeon)."]}}